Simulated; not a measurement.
{"formula": "Ba2NF", "space_group": "Fd-3m", "property": "Bader charges", "method": {"name": "r²SCAN, with Bader's analysis of the density", "program": "our DFT code", "known_error": "In our tests on over 100 crystals, our DFT code's and VASP's mean charges of an element differed by 0.01 e in the median, and by about 0.3 e at most, in perchlorates, where our DFT code's match a calculation with all the electrons."}, "notes": ["A Bader charge is not an oxidation state: in a salt it's usually smaller, and in an alloy it also counts how the atoms share the space.", "Our own script averages the atoms' charges, and gives any maximum of the density on a bond between two like atoms of a non-metal or metalloid to those atoms."], "structure": {"origin_choice": 2, "cell": {"a": 11.356}, "sites": [["Ba", "32e", 0.2427, 0.2427, 0.2427], ["N", "16c", 0, 0, 0], ["F", "16d", 0.5, 0.5, 0.5]], "relaxed_in": "r²SCAN", "starting_structure": "a calculated one from the Open Quantum Materials Database"}, "values": {"mean_charges_e": {"Ba": 1.38, "N": -1.86, "F": -0.9}, "mean_basin_volumes_Å3": {"Ba": 27.0, "N": 20.7, "F": 16.8}}, "ground_state": {"method": "r²SCAN", "program": "our DFT code", "energy_above_hull_meV_per_atom": 0, "magnetic_order": "none"}, "notes_on_the_results": {"notes": ["The remaining notes are on the crystal's structure and ground state.", "At its size, the gap in r²SCAN is typically 20 to 40% too narrow, by our tests, and can be under half the real one."]}, "run_times": {"this_property": ["Our DFT code, r²SCAN single point with Bader charges (16 atoms, 5×5×5 k-mesh): 12 s on 4 vCPUs (AMD EPYC)."]}}